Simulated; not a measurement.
{"formula": "V2CuGa", "space_group": "Pmmm", "property": "Bader charges", "method": {"name": "r²SCAN, with Bader's analysis of the density", "program": "our DFT code", "known_error": "In our tests on over 100 crystals, our DFT code's and VASP's mean charges of an element differed by 0.01 e in the median, and by about 0.3 e at most, in perchlorates, where our DFT code's match a calculation with all the electrons."}, "notes": ["A Bader charge is not an oxidation state: in a salt it's usually smaller, and in an alloy it also counts how the atoms share the space.", "Our own script averages the atoms' charges, and gives any maximum of the density on a bond between two like atoms of a non-metal or metalloid to those atoms.", "Electrons between the atoms, as in an electride, count as an atom's unless the density has a maximum there.", "The remaining notes are on the crystal's structure and ground state.", "r²SCAN can give a metal moments that are too large, or that the real one lacks, and can choose the wrong order."], "structure": {"cell": {"a": 2.612, "b": 4.029, "c": 5.084}, "sites": [["V", "2q", 0, 0, 0.2469], ["Cu", "1f", 0.5, 0.5, 0], ["Ga", "1h", 0.5, 0.5, 0.5]], "relaxed_in": "r²SCAN", "starting_structure": "a calculated one from the Alexandria database"}, "values": {"mean_charges_e": {"V": 0.66, "Cu": -0.72, "Ga": -0.6}, "mean_basin_volumes_Å3": {"V": 11.6, "Cu": 14.5, "Ga": 15.8}}, "ground_state": {"method": "r²SCAN", "program": "our DFT code", "energy_above_hull_meV_per_atom": 37, "magnetic_order": "antiferromagnetic"}, "run_times": {"this_property": ["Our DFT code, r²SCAN single point with Bader charges (8 atoms, 800 k-points, spin-polarised): 31 s on 16 vCPUs (Intel Xeon)."]}}